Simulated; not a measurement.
{"formula": "Mg2Pd2Bi", "space_group": "P4/mbm", "property": "orbital make-up of the electronic states", "method": {"name": "r²SCAN, with Löwdin's projections of the states", "program": "our DFT code", "known_error": "In our tests on 61 crystals, our DFT code and VASP agreed within 0.05 eV on a centre and 1 point on a share nine times in ten, but another choice of orbitals often changes a share by 10 to 60% of itself, and typically moves a centre by 0.1 eV, or by 0.3 for an early metal's d and 0.7 for a metal's p."}, "notes": ["Our DFT code projects the states on free atoms' orbitals, made orthogonal by Löwdin's method, and our own script averages over energy, so counts and shares are approximate.", "A shell's centre is the mean energy of the middle 80% of its filled states, over all its element's atoms, and its marks are the means around their 10% and 90% points. Its count includes its share of the bonds, so a formally empty shell has one too.", "Energies are from the Fermi level, and states are counted down to −12 eV, or −17 for Bi 6s and Bi 6p. A shell may have gaps between its marks, so its centre is a mean and needn't be a level. Weight in a distant band can pull a mark far out, and the centre too.", "Densities of states are of both spins, and are converged to about 5%, except beside narrow peaks and in dips. Those at the Fermi level are averaged over about 0.1 eV, so beside a steep edge they take in its tail.", "These states are calculated without spin–orbit coupling, which would split Bi 6p."], "caution": "Some of these results are doubtful; see the notes after them.", "structure": {"cell": {"a": 7.554, "c": 3.296}, "sites": [["Mg", "4g", 0.1526, 0.6526, 0], ["Pd", "4h", 0.3622, 0.8622, 0.5], ["Bi", "2b", 0, 0, 0.5]], "relaxed_in": "r²SCAN", "starting_structure": "a calculated one from the Alexandria database"}, "values": {"filled_shells": {"Pd 4d": {"electrons_per_atom": 9.6, "centre_eV": -3.04, "lower_mark_eV": -4.2, "upper_mark_eV": -1.8}, "Bi 6s": {"electrons_per_atom": 1.9, "centre_eV": -11.13, "lower_mark_eV": -12.5, "upper_mark_eV": -4.5}, "Bi 6p": {"electrons_per_atom": 3.7, "centre_eV": -3.35, "lower_mark_eV": -5.8, "upper_mark_eV": -0.6}}, "states_at_the_fermi_level_per_eV_per_atom": 0.37, "mean_states_per_eV_per_atom_in_ranges_from_the_fermi_level": {"−1.5 to 0 eV": 0.44, "−0.3 to 0 eV": 0.33, "0 to 0.3 eV": 0.29, "0 to 1.5 eV": 0.31}, "shares_at_the_fermi_level_percent": {"Bi 6p": 35, "Pd 4d": 20, "Bi 6s": 3, "the rest": 42}, "states_at_the_fermi_level_per_eV_per_atom_of_its_element": {"Pd 4d": 0.18, "Bi 6s": 0.057, "Bi 6p": 0.64}}, "ground_state": {"method": "r²SCAN", "program": "our DFT code", "energy_above_hull_meV_per_atom": 107, "magnetic_order": "none"}, "notes_on_the_results": {"notes": ["Within 1.5 eV of the Fermi level the density of states, per eV and atom and averaged over about 0.1 eV, is highest (0.60) at −1.30 eV. Within 1.5 eV of the Fermi level it is lowest (0.26) at +0.55 eV.", "The rest of the states lies in shells that aren't named, such as most elements' outer s, or in no orbital, as between the atoms. At the Fermi level it is so large that the named shells are a poor description. Most metals' empty p shells aren't projected on, so their neighbours' counts and shares take in part of that weight."]}, "run_times": {"this_property": ["Our DFT code, r²SCAN single point with density of states (10 atoms, 275 k-points, 1,620-point k-mesh for the density of states): 21 s on 16 vCPUs (Intel Xeon)."]}}